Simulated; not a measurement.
{"material": "amorphous SiO₂/largely crystalline HfO₂ with an oxide layer of 75% In and 25% Ca", "family": "dipole layers between amorphous silica and largely crystalline hafnia", "design": {"dopant": "Ca", "codopant": "In", "share": 75}, "added_cations_1e14_per_cm2": {"Ca": 1.81, "In": 5.44}, "method": "Learned potentials made this structure. NEP89 quenched the two films, and PET-MAD relaxed them, and then, with every mass set to 25 u, melted the middle of the stack at 5000 K, held it at 3200 K for 4.5 ps, cooled it to 1400 K in 9 ps and then to 100 K, and relaxed it. r²SCAN at 500 eV (PAW, Γ point, dipole correction) then relaxed it for up to 12 steps, towards 0.12 eV/Å. Atoms tagged 0 stayed where the potentials put them, and those tagged 2 moved as one body. The undoped stacks' and crystalline oxides' values were calculated beforehand in the DFT code, with the same PAW files. A threshold shift is the vacuum step of a blank, which is the same stack with a layer of HfO₂, less this stack's.", "check_against_measurements": "This method missed its check: for six elements, differences between mean shifts were 0.32 V off, where 0.25 was allowed and predicting no change gives 0.44. That supports a large change's direction, and not its size. The other quantities are unchecked. No measured shift was compared for Ca. No measured shift was compared for In.", "limits": "There is no silicon channel, gate metal or fixed charge, and the layer was put at the interface by hand. The potentials have no explicit long-range electrostatics. PET-MAD's energies favour large dipoles more than r²SCAN's do, so it probably exaggerates differences between layers. The slab's free faces can set its gap. The melt's height is fixed by an assumed volume for each oxide, which the added thickness mostly repeats.", "note": "This is one small glass. Its step scatters from glass to glass by 0.6 to 1.2 V, depending on the layer, so only the mean of many is a prediction. A state's shares are as the DFT code divides it among the atoms, and another division would give other shares.", "zero_of_the_shifts": "The blank only adds HfO₂ to HfO₂, which should shift nothing, yet its vacuum step lies 0.26 ± 0.05 V from that of the stack with no layer, for an unknown cause. So the zero of these shifts is unsure by about that much, and those from the blank were mostly more negative than the measured ones.", "threshold_shift_of_all_cells_V": {"mean": -0.485, "standard_error": 0.079, "cells": 127, "mean_from_the_stack_with_no_layer": -0.219}, "r2SCAN": {"vacuum_step_hafnia_less_silica_eV": 0.471, "slab_gap_eV": 2.549, "highest_filled_state_shares": {"O": 0.95, "Si": 0.0, "Hf": 0.04, "In": 0.01, "Ca": 0.0}, "lowest_empty_state_shares": {"O": 0.55, "Si": 0.06, "Hf": 0.03, "In": 0.34, "Ca": 0.01}, "threshold_shift_V": -1.996, "largest_force_left_eV_per_angstrom": 0.191, "dopants": {"Ca": {"effective_coordination_number": 5.35, "oxygen_bond_angstrom": 2.347, "share_of_its_oxygens_on_Si": 0.92, "share_of_its_oxygens_on_Hf": 0.08}, "In": {"effective_coordination_number": 4.48, "oxygen_bond_angstrom": 2.125, "share_of_its_oxygens_on_Si": 0.54, "share_of_its_oxygens_on_Hf": 0.5}}, "Si_O_Si_bridges": 41, "oxygens_on_one_Si": 14, "O_O_bonds": 0}, "structure_from_the_learned_potentials": {"cell_angstrom": [10.5, 10.5, 29.0], "elements": "O Si Si O O O Si O O O O Si O Si Si O Si Si O O O Si Si O O O O O O O O O Si O O O Si Si O O O Si O O O O Si O Si O Si O O O O Si O O Si Si O O Si Si O O Si O Si O O O Hf O O Hf O O Hf O O O Hf Hf Hf O O Hf O O Hf O O Hf O O O Hf O O O O O O Hf Hf O O O O O O O O O O O Hf Hf O O O O O O Hf Hf O O Hf O O Hf Hf Hf O O O O Hf O Hf Hf Hf O O O In Ca O O O In O Ca In In In O O In O O", "tags": "1101111001111010111110111011011110010100000000110000011001111100100100001221221122211221221112221111111221112112122212211121221222112222211112211111111111111111111", "positions_angstrom": [[1.673, 2.338, 9.084], [2.097, 8.749, 9.361], [0.545, 3.571, 8.841], [9.015, 2.877, 12.584], [10.454, 4.272, 10.112], [6.518, 9.854, 12.828], [3.372, 2.175, 12.82], [4.433, 6.752, 5.254], [5.133, 9.379, 5.75], [8.341, 9.715, 10.612], [4.814, 5.495, 9.522], [8.755, 6.738, 11.394], [4.112, 8.893, 12.257], [8.955, 9.348, 6.89], [5.08, 10.155, 12.111], [5.259, 4.156, 5.31], [0.944, 8.166, 12.086], [7.958, 9.407, 12.174], [2.09, 7.26, 12.816], [4.361, 1.858, 9.552], [8.419, 5.286, 12.005], [8.358, 6.497, 8.144], [5.311, 5.614, 16.411], [4.116, 3.659, 12.909], [2.228, 2.007, 13.928], [4.256, 7.725, 7.691], [8.733, 6.672, 9.754], [10.085, 7.287, 12.097], [6.817, 6.023, 8.068], [4.534, 1.022, 12.798], [8.981, 10.025, 13.232], [7.646, 7.77, 12.095], [5.662, 0.862, 9.352], [9.848, 2.943, 7.867], [9.446, 10.3, 8.104], [5.298, 6.09, 13.308], [4.066, 5.213, 5.688], [2.78, 1.445, 9.851], [5.896, 3.523, 7.72], [5.955, 1.586, 5.795], [10.474, 4.151, 5.577], [6.244, 3.152, 6.174], [1.408, 8.662, 7.928], [2.59, 8.597, 5.687], [10.284, 9.016, 5.965], [8.441, 7.936, 7.464], [5.298, 4.492, 13.718], [9.691, 1.407, 10.295], [6.064, 0.06, 6.408], [7.864, 3.404, 5.988], [1.165, 8.214, 6.394], [2.559, 4.74, 5.24], [1.379, 4.453, 7.744], [7.286, 1.238, 9.326], [2.528, 1.856, 11.427], [1.242, 4.994, 6.192], [0.971, 6.608, 6.223], [2.908, 7.199, 9.546], [8.294, 4.179, 13.219], [8.737, 0.38, 9.519], [5.484, 10.298, 10.549], [6.986, 4.123, 9.967], [9.262, 3.897, 6.652], [3.867, 6.323, 8.481], [2.679, 10.291, 9.563], [5.434, 0.229, 7.908], [4.122, 8.143, 6.093], [1.023, 8.483, 10.491], [6.134, 4.733, 8.782], [9.126, 5.378, 7.294], [7.634, 10.082, 6.251], [3.843, 5.244, 7.287], [2.051, 1.243, 15.922], [5.518, 7.61, 21.943], [5.517, 10.334, 21.75], [0.24, 2.212, 18.479], [9.017, 7.61, 21.942], [7.269, 5.124, 23.704], [0.294, 7.531, 18.512], [5.102, 4.422, 15.316], [9.02, 10.333, 21.75], [0.267, 2.683, 23.754], [9.018, 3.831, 23.331], [8.825, 4.996, 19.536], [7.385, 2.013, 18.292], [3.767, 5.124, 23.704], [9.016, 2.359, 21.942], [5.545, 10.499, 16.328], [3.767, 7.932, 23.756], [7.267, 2.682, 23.76], [9.063, 10.038, 19.648], [0.299, 0.99, 20.138], [7.36, 8.912, 19.446], [9.019, 9.08, 23.333], [0.268, 7.932, 23.756], [0.268, 10.375, 23.707], [0.251, 8.951, 19.958], [2.085, 4.889, 19.673], [6.649, 6.548, 16.083], [3.813, 8.918, 19.714], [7.205, 6.09, 20.092], [7.41, 9.007, 15.746], [1.786, 0.946, 18.014], [0.266, 5.125, 23.704], [2.018, 3.83, 23.331], [7.548, 7.912, 17.643], [3.853, 6.197, 20.021], [1.882, 8.725, 18.065], [7.267, 10.373, 23.707], [1.785, 6.113, 18.148], [4.711, 9.14, 14.924], [9.019, 5.084, 21.747], [3.998, 1.11, 15.947], [2.018, 10.333, 21.75], [5.518, 5.084, 21.748], [5.518, 2.359, 21.944], [5.614, 0.999, 18.166], [5.518, 3.831, 23.331], [7.267, 6.495, 22.231], [0.109, 6.266, 20.125], [5.538, 8.918, 17.706], [10.197, 1.447, 15.12], [2.018, 2.359, 21.942], [7.353, 0.92, 20.069], [3.768, 2.683, 23.757], [3.767, 1.244, 22.232], [5.367, 4.656, 19.739], [7.268, 7.932, 23.758], [2.017, 5.084, 21.748], [2.018, 9.08, 23.332], [8.961, 6.388, 18.048], [8.955, 3.463, 17.787], [0.267, 6.494, 22.23], [5.518, 9.081, 23.333], [0.266, 1.244, 22.231], [2.017, 7.611, 21.94], [3.768, 10.374, 23.708], [3.774, 0.836, 20.167], [1.075, 3.02, 16.754], [2.108, 10.157, 19.592], [9.311, 8.882, 17.725], [7.267, 1.245, 22.233], [3.767, 6.495, 22.23], [5.427, 10.112, 19.637], [1.125, 9.602, 12.778], [5.64, 4.983, 17.828], [6.713, 3.829, 13.336], [9.786, 3.409, 15.827], [3.886, 6.684, 11.666], [7.152, 3.559, 19.588], [7.216, 1.228, 16.206], [4.057, 6.608, 16.41], [6.132, 7.758, 14.428], [3.64, 3.689, 19.536], [0.185, 1.163, 12.727], [3.582, 7.51, 18.178], [2.786, 8.976, 14.046], [8.768, 0.029, 15.344], [9.122, 0.956, 18.163], [0.335, 3.789, 19.651], [8.7, 3.249, 10.54], [8.94, 4.705, 14.583], [1.701, 9.907, 15.468]]}, "structure_after_r2SCAN": {"cell_angstrom": [10.5, 10.5, 29.0], "elements": "O Si Si O O O Si O O O O Si O Si Si O Si Si O O O Si Si O O O O O O O O O Si O O O Si Si O O O Si O O O O Si O Si O Si O O O O Si O O Si Si O O Si Si O O Si O Si O O O Hf O O Hf O O Hf O O O Hf Hf Hf O O Hf O O Hf O O Hf O O O Hf O O O O O O Hf Hf O O O O O O O O O O O Hf Hf O O O O O O Hf Hf O O Hf O O Hf Hf Hf O O O O Hf O Hf Hf Hf O O O In Ca O O O In O Ca In In In O O In O O", "tags": "1101111001111010111110111011011110010100000000110000011001111100100100001221221122211221221112221111111221112112122212211121221222112222211112211111111111111111111", "positions_angstrom": [[1.665, 2.32, 9.055], [2.034, 8.666, 9.386], [0.545, 3.571, 8.841], [9.04, 2.723, 12.546], [10.435, 4.233, 10.124], [6.476, 9.8, 12.671], [3.242, 1.821, 12.81], [4.433, 6.752, 5.254], [5.133, 9.379, 5.75], [8.331, 9.552, 10.569], [4.805, 5.469, 9.511], [8.67, 6.577, 11.414], [4.222, 8.403, 12.072], [8.955, 9.348, 6.89], [4.991, 9.797, 11.99], [5.259, 4.156, 5.31], [0.877, 7.985, 12.019], [7.912, 9.268, 12.133], [1.97, 6.979, 12.698], [4.306, 1.751, 9.617], [8.343, 5.144, 12.083], [8.358, 6.497, 8.144], [5.01, 5.42, 16.12], [4.142, 3.2, 12.858], [2.1, 1.726, 13.922], [4.256, 7.725, 7.691], [8.686, 6.582, 9.773], [9.972, 7.185, 12.107], [6.817, 6.023, 8.068], [4.226, 0.532, 12.694], [8.959, 9.772, 13.21], [7.526, 7.611, 12.097], [5.603, 0.755, 9.396], [9.848, 2.943, 7.867], [9.446, 10.3, 8.104], [5.227, 5.647, 13.154], [4.066, 5.213, 5.688], [2.7, 1.366, 9.862], [5.896, 3.523, 7.72], [5.955, 1.586, 5.795], [10.474, 4.151, 5.577], [6.244, 3.152, 6.174], [1.408, 8.662, 7.928], [2.59, 8.597, 5.687], [10.284, 9.016, 5.965], [8.441, 7.936, 7.464], [5.256, 4.09, 13.674], [9.668, 1.3, 10.304], [6.064, 0.06, 6.408], [7.864, 3.404, 5.988], [1.165, 8.214, 6.394], [2.559, 4.74, 5.24], [1.379, 4.453, 7.744], [7.233, 1.138, 9.432], [2.371, 1.749, 11.412], [1.242, 4.994, 6.192], [0.971, 6.608, 6.223], [2.859, 7.123, 9.518], [8.292, 3.962, 13.256], [8.706, 0.282, 9.545], [5.36, 10.062, 10.43], [7.007, 4.1, 9.943], [9.262, 3.897, 6.652], [3.867, 6.323, 8.481], [2.583, 10.21, 9.613], [5.434, 0.229, 7.908], [4.122, 8.143, 6.093], [0.891, 8.3, 10.416], [6.134, 4.733, 8.782], [9.126, 5.378, 7.294], [7.634, 10.082, 6.251], [3.843, 5.244, 7.287], [1.976, 0.801, 15.861], [5.283, 6.888, 21.726], [5.282, 9.612, 21.533], [0.05, 1.569, 18.337], [8.783, 6.888, 21.725], [7.035, 4.402, 23.488], [0.054, 6.885, 18.287], [4.92, 4.039, 15.26], [8.785, 9.611, 21.534], [0.032, 1.961, 23.538], [8.783, 3.109, 23.115], [8.628, 4.384, 19.323], [7.195, 1.394, 18.072], [3.532, 4.402, 23.488], [8.781, 1.637, 21.725], [5.458, 10.006, 16.1], [3.532, 7.21, 23.54], [7.032, 1.96, 23.543], [8.864, 9.391, 19.436], [0.055, 0.288, 19.921], [7.158, 8.282, 19.214], [8.784, 8.358, 23.116], [0.034, 7.21, 23.539], [0.034, 9.653, 23.49], [0.008, 8.255, 19.749], [1.892, 4.219, 19.422], [6.444, 6.146, 15.745], [3.638, 8.253, 19.399], [7.006, 5.439, 19.909], [7.342, 8.548, 15.511], [1.612, 0.335, 17.863], [0.032, 4.403, 23.488], [1.784, 3.108, 23.114], [7.327, 7.343, 17.379], [3.515, 5.573, 19.892], [1.628, 8.094, 17.843], [7.033, 9.651, 23.49], [1.576, 5.474, 17.899], [4.734, 8.743, 14.614], [8.785, 4.362, 21.53], [3.905, 0.63, 15.751], [1.784, 9.611, 21.533], [5.284, 4.362, 21.532], [5.284, 1.637, 21.727], [5.436, 0.413, 17.966], [5.284, 3.109, 23.115], [7.032, 5.773, 22.014], [-0.131, 5.58, 19.866], [5.41, 8.393, 17.413], [10.135, 1.066, 15.123], [1.784, 1.637, 21.725], [7.19, 0.323, 19.842], [3.533, 1.961, 23.541], [3.533, 0.522, 22.016], [5.138, 4.225, 19.466], [7.034, 7.21, 23.542], [1.782, 4.362, 21.532], [1.783, 8.358, 23.116], [8.699, 5.772, 17.828], [8.847, 2.854, 17.668], [0.032, 5.772, 22.014], [5.284, 8.359, 23.116], [0.032, 0.522, 22.015], [1.783, 6.889, 21.723], [3.533, 9.652, 23.491], [3.55, 0.151, 19.933], [1.054, 2.573, 16.777], [1.9, 9.473, 19.385], [9.122, 8.274, 17.467], [7.032, 0.523, 22.016], [3.532, 5.773, 22.014], [5.218, 9.475, 19.393], [1.211, 9.401, 12.68], [5.174, 5.256, 17.717], [6.738, 3.517, 13.407], [9.824, 3.062, 15.795], [3.741, 6.261, 11.619], [6.774, 3.059, 19.076], [7.091, 0.752, 16.021], [3.734, 6.363, 15.89], [6.175, 7.388, 14.061], [3.51, 3.145, 19.098], [0.113, 0.905, 12.768], [3.32, 6.846, 17.903], [2.766, 8.534, 14.021], [8.791, -0.446, 15.449], [8.952, 0.299, 17.896], [0.166, 3.093, 19.547], [8.694, 3.149, 10.532], [8.982, 4.431, 14.616], [1.583, 9.481, 15.347]]}, "run_times": ["melt and quench of 2 cells with the learned potential PET-MAD, 64 runs (163 atoms): 2,152 to 5,158 s each on 4 vCPUs (AMD EPYC, Intel Xeon).", "r²SCAN relaxation, 127 runs (163 atoms): 127 to 1,056 s each on 16 vCPUs (AMD EPYC, Intel Xeon).", "HSE06 single point, 4 runs (163 atoms): 449 to 488 s each on 16 vCPUs (AMD EPYC)."]}